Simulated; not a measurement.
{"formula": "Pd3CrSe4", "space_group": "P-43m", "property": "electric field gradients and quadrupole couplings", "method": {"name": "r²SCAN", "program": "dft", "known_error": "In our tests on 74 crystals, none a known magnet or with a U, 83 quadrupole couplings lay typically 10% from the measured ones, but small ones can be far off, and in four salts with nearly degenerate d orbitals Fe's Mössbauer splittings were mostly 1.6 to 3 times too large."}, "notes": ["The gradients are for atoms at rest. Vzz is the tensor's principal value of largest size.", "The gradients are those of the magnetic state, whose order, uneven filling of the orbitals or slight distortion can give a site a gradient or an asymmetry that the structure's symmetry forbids. Where it makes a site's atoms differ, the largest is given.", "The remaining notes are on the crystal's structure and ground state.", "Without a U, r²SCAN can turn an insulating sulfide or selenide with moments into a metal, as r²SCAN did GaV₄S₈ in our tests, though most such metals had no gap in HSE06 either."], "caution": "The crystal's structure or ground state is in some doubt; see the notes after the results.", "values": {"sites": {"Pd": {"Vzz_1e21_V_per_m2": null}, "Cr": {"Vzz_1e21_V_per_m2": 0.0}, "Se": {"Vzz_1e21_V_per_m2": -10.1, "asymmetry": 0.0, "Vzz_axis": "along ⟨111⟩ (towards a neighbouring Cr)"}}}, "structure": {"cell": {"a": 5.796}, "sites": [["Pd", "3c", 0, 0.5, 0.5], ["Cr", "1b", 0.5, 0.5, 0.5], ["Se", "4e", 0.2683, 0.2683, 0.2683]], "relaxed_in": "r²SCAN", "starting_structure": "a calculated one from the Alexandria database"}, "ground_state": {"method": "r²SCAN", "program": "dft", "energy_above_hull_meV_per_atom": 207, "magnetic_order": "antiferromagnetic", "kind_of_order_is_decided_in_this_method": false}, "notes_on_the_results": {"notes": ["In 10²¹ V/m², Vzz comes out as −2.76 (asymmetry 0.00) at Pd. That isn't given as a value, since it's what is left of large parts that cancel, on which our codes have disagreed.", "Among the atoms of Se, Vzz lies along 4 different directions.", "By Löwdin's projections, Se's p orbital along the axis of Vzz holds 1.48 electrons, and the two across it 1.44 each on average. These counts move charge from anions to cations, so they compare only between sites with like neighbours, and to about 0.03 electron. In our tests an imbalance of under 0.2 electron followed the gradient poorly.", "The remaining notes are on the crystal's structure and ground state.", "The magnetic order is undecided, since the lowest states are too close to rank with confidence. Only some starts reach its moments, and DFT often gives such a metal moments that the real one lacks, so this one's may not be real."]}, "run_times": {"this_property": ["r²SCAN single point with electric field gradients, 2 runs (16 atoms, spin-polarised): 43 s (6×6×6 k-mesh) and 67 s (8×8×8 k-mesh) on 16 vCPUs (AMD EPYC).", "r²SCAN single point (16 atoms, 6×6×6 k-mesh, spin-polarised): 57 s on 16 vCPUs (AMD EPYC).", "Together these used 45 vCPU-minutes."]}}